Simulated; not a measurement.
{"formula": "LiHg2Br5", "space_group": "P1", "property": "refractive index and optical absorption", "method": {"name": "r²SCAN+rVV10 by independent particles, moved to HSE06's gap, without excitons, local fields, phonons or spin–orbit coupling", "program": "dft", "known_error": "In our tests on 54 crystals with direct gaps over 1.2 eV, it missed the refractive index measured below the gap by 3% on average, while Abbe numbers were about a quarter too high, and absorption near the edge was often only half the measured."}, "notes": ["If p, d or f levels of Hg form a band edge, spin–orbit coupling mixes them, which can brighten a weak or forbidden transition, though not one that parity forbids, and can shrink the spread between polarisations.", "The onsets share the error of HSE06's gap. In our tests on 150 semiconductors to which it gave 1 to 4 eV, HSE06 missed the measured gap by 0.3 eV on average, and was up to about 1 eV too narrow in ionic ones.", "The remaining notes are on the crystal's structure and ground state.", "The gap of a halide in r²SCAN+rVV10 is typically 25 to 35% too narrow, by our tests."], "caution": "Some of these results are doubtful; see the notes after them.", "structure": {"cell": {"a": 6.852, "b": 5.584, "c": 6.87, "alpha": 71.43, "beta": 82.86, "gamma": 69.11}, "sites": [["Li", "1a", 0, 0, 0], ["Hg", "1a", 0.5542, 0.5383, 1.0062], ["Hg", "1a", 0.9965, 0.5036, 0.4735], ["Br", "1a", 0.2317, 0.7646, 0.3548], ["Br", "1a", 0.352, 0.985, 0.7788], ["Br", "1a", 0.6208, 1.0626, 0.2229], ["Br", "1a", 0.7595, 0.2593, 0.6447], ["Br", "1a", 0.977, 0.5118, 0.0165]], "relaxed_in": "r²SCAN+rVV10", "starting_structure": "a calculated one from the Alexandria database"}, "values": {"refractive_index_at_long_wavelengths": 2.06, "electronic_permittivity": 4.23, "refractive_index_at_589_nm": 2.15, "refractive_index_at_589_nm_by_polarisation": {"at 24° from c": 1.94, "at 40° from a": 2.14, "at 40° from b": 2.34}, "birefringence_at_long_wavelengths": 0.342, "birefringence_at_589_nm": 0.398, "abbe_number": 14, "onset_of_direct_absorption_at_1_per_μm_eV": 3.15, "onset_above_band_gap_eV": 0.08, "onset_of_direct_absorption_at_10_per_μm_eV": 3.68, "direct_absorption_at_589_nm_per_μm": 0, "efficiency_of_an_ideal_solar_cell_0.5_μm_thick_by_direct_absorption_percent": 3.0}, "ground_state": {"method": "r²SCAN+rVV10", "program": "dft", "energy_above_hull_meV_per_atom": 53, "magnetic_order": "none"}, "notes_on_the_results": {"notes": ["Every transition is moved up by 0.74 eV, which makes the least direct gap 3.10 eV, as in HSE06. The band gap in HSE06 is 3.07 eV, and without phonons nothing is absorbed between the two.", "The transition across r²SCAN+rVV10's least direct gap, at Γ, is weak: its Kane energy 2|p|²/m is 1.00 eV, as a mean over polarisations. The first transition at that point whose mean Kane energy is 1 eV or more lies 0.22 eV higher.", "Some polarisation reaches 1 per μm at 3.10 eV, and at 3.57 eV all of them do, a spread of 0.46 eV. The first polarisation lies at 41° from b and the last at 44° from b, 82° apart.", "Up to 10 eV, the mean ε₂, smoothed by 0.1 eV, has peaks of 3.8 at 5.8 eV and 4.6 at 7.1 eV.", "Sunlight (AM1.5G) offers 1.5 mA/cm² above the band gap of 3.07 eV, of which a film 500 nm thick on a mirror, with no reflection at its front, absorbs 1.2. With only the radiative loss of a perfect absorber with that gap, a film's efficiency would be 3.0%.", "Spin–orbit coupling, which is left out, narrows the least direct gap by 0.09 eV, and may move the onsets by as much.", "The remaining notes are on the crystal's structure and ground state.", "The crystal's relaxation moved far from the starting structure."]}, "run_times": {"this_property": ["HSE06 single point with band energies (8 atoms, 48 k-points, bands at 6 k-points): 30 s on 16 vCPUs (Intel Xeon).", "r²SCAN+rVV10 single point with independent-particle optics (8 atoms, 80 k-points, 81 bands, k·p interpolation between the k-points): 56 s on 4 vCPUs (Intel Xeon).", "r²SCAN+rVV10 single point with independent-particle optics (8 atoms, 80 k-points, 1 k-point for the optics, 16 empty bands): 39 s on 4 vCPUs (Intel Xeon).", "Together these used 14 vCPU-minutes."]}}